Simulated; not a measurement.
{"formula": "MnPt12Sb3", "space_group": "P4/mmm", "property": "relaxed structure and formation energy", "method": {"name": "r²SCAN", "program": "our DFT code", "known_error": "On magnetic metals in our tests, it missed measured formation enthalpies by 0.08 eV per atom and volumes by 2% on average. Its competing phases and elements may have used any of our builds. Put on one zero, their energies agreed within 0.13 meV per atom in nine of ten, but about one magnetic run in fifty ended in another state."}, "notes": ["A learned potential took the relaxation's first steps, and DFT finished it. No distortion of lower symmetry was looked for, except any that an order of spins or orbitals brings, so the crystal may be unstable against one.", "The values with spin–orbit coupling rest on a further run, with no atom moved and the spins started along c. All the others leave it out. In our tests on six compounds, our DFT code and VASP differed by 0.01 eV per atom on average in the coupling's effect on the formation energy.", "The hull is built from a list of measured and predicted phases of these elements, in the same method. Most of those were relaxed by a learned potential and then loosely by DFT, which in a few left the potential's cell as it was.", "In our tests the cohesive energies of 22 transition metals missed by 0.4 eV per atom on average, and a compound carries its elements' errors in proportion.", "The states at the Fermi level are averaged over about 0.1 eV.", "A label such as Pt1 counts that element's sites, in the structure's order.", "The formation energy is relative to antiferromagnetic δ-Mn (lower in r²SCAN than its usual form), fcc Pt and rhombohedral Sb.", "Our list of phases has no other structure of this formula, so none was compared.", "r²SCAN can give a metal moments that are too large, or that the real one lacks, and can choose the wrong order."], "caution": "Some of these results are doubtful; see the notes after them.", "values": {"formation_energy_eV_per_atom": -0.243, "energy_above_hull_meV_per_atom": 88, "cohesive_energy_eV_per_atom": 5.18, "band_gap_eV": 0.0, "states_at_fermi_level_per_eV_per_atom": 0.41, "unenhanced_sommerfeld_coefficient_mJ_per_K2_per_mol_of_atoms": 0.95, "density_g_per_cm3": 17.62, "volume_Å3_per_atom": 16.26, "magnetic_order": "antiferromagnetic", "kind_of_order_is_decided_in_this_method": false, "net_moment_μB_per_formula_unit": 0.0, "formation_energy_with_spin_orbit_eV_per_atom": -0.208, "band_gap_with_spin_orbit_eV": 0.0, "states_at_fermi_level_with_spin_orbit_per_eV_per_atom": 0.31, "dimensions_of_bonding": 3, "is_polar": false, "nearest_neighbours_Å": {"Pt–Sb": 2.76, "Mn–Pt": 2.78, "Pt–Pt": 2.78}, "neighbours": {"Mn": "12 Pt (8 at 2.78 and 4 at 2.84 Å) [cuboctahedron]", "Pt1": "8 Pt at 2.78 Å and 4 Mn at 2.84 Å [cuboctahedron]", "Pt2": "4 Sb at 2.84 Å and 8 Pt at 2.84 Å [cuboctahedron]", "Pt3": "8 Pt (4 at 2.82 and 4 at 2.94 Å) and 4 Sb at 2.85 Å [cuboctahedron]", "Pt4": "2 Sb at 2.76 Å, 2 Mn at 2.78 Å and 8 Pt (2 at 2.78, 4 at 2.84 and 2 at 2.94 Å) [cuboctahedron]", "Pt5": "8 Pt (2 at 2.82 and 6 at 2.84 Å) and 4 Sb (2 at 2.84 and 2 at 3.00 Å) [cuboctahedron]", "Sb1": "12 Pt at 2.84 Å [cuboctahedron]", "Sb2": "12 Pt (4 at 2.76, 4 at 2.85 and 4 at 3.00 Å) [cuboctahedron]"}, "shortest_distances_of_other_pairs_Å": {"Mn–Sb": 3.82}, "lowest_mixture_of_other_formulas": [{"formula": "Pt5Sb2", "space_group": "Cmcm", "share_of_atoms": 0.517, "formation_energy_eV_per_atom": -0.302, "structure_is_by_analogy": true}, {"formula": "MnPt5Sb", "space_group": "P4/mmm", "share_of_atoms": 0.278, "formation_energy_eV_per_atom": -0.452, "structure_is_from": "OQMD"}, {"formula": "MnPt8", "space_group": "I4/mmm", "share_of_atoms": 0.204, "formation_energy_eV_per_atom": -0.241, "structure_is_by_analogy": true}], "energy_above_that_mixture_meV_per_atom": 88}, "structure": {"cell": {"a": 4.018, "c": 16.122}, "sites": [["Mn", "1a", 0, 0, 0], ["Pt", "1c", 0.5, 0.5, 0], ["Pt", "1d", 0.5, 0.5, 0.5], ["Pt", "2h", 0.5, 0.5, 0.2523], ["Pt", "4i", 0, 0.5, 0.1195], ["Pt", "4i", 0, 0.5, 0.3751], ["Sb", "1b", 0, 0, 0.5], ["Sb", "2g", 0, 0, 0.2367]], "relaxed_in": "r²SCAN", "before_relaxation": {"source": "a calculated one from the Alexandria database", "space_group": "P4/mmm", "cell": {"a": 4.043, "c": 16.273}, "sites": [["Mn", "1a", 0, 0, 0], ["Pt", "1c", 0.5, 0.5, 0], ["Pt", "1d", 0.5, 0.5, 0.5], ["Pt", "2h", 0.5, 0.5, 0.2507], ["Pt", "4i", 0, 0.5, 0.1185], ["Pt", "4i", 0, 0.5, 0.3741], ["Sb", "1b", 0, 0, 0.5], ["Sb", "2g", 0, 0, 0.2373]]}}, "notes_on_the_results": {"notes": ["The magnetic order is undecided, since the lowest states are too close to rank with confidence."]}, "run_times": {"relaxation_and_ground_state": ["The learned potential PET-OMat, first guess at the structure, which DFT may not use (16 atoms): 8 s on 4 vCPUs (AMD EPYC).", "Our DFT code, r²SCAN single point (16 atoms, 32 k-points, spin-polarised): 28 s on 4 vCPUs (Intel Xeon).", "Our DFT code, r²SCAN single point, 13 runs (spin-polarised): from 11 s (16 atoms, 432 k-points, light settings) to 5.8 min (32 atoms, 486 k-points) on 16 vCPUs, summing to 15 min.", "Our DFT code, r²SCAN relaxation (16 atoms, 243 k-points, spin-polarised, 6 steps): 37 s on 16 vCPUs (Intel Xeon).", "Our DFT code, r²SCAN single point with band energies (32 atoms, 486 k-points, bands at 112 k-points, spin-polarised): 5.9 min on 16 vCPUs (Intel Xeon).", "Our DFT code, r²SCAN single point with density of states (32 atoms, 49 k-points, 392-point k-mesh for the density of states, spin-polarised): 83 s on 16 vCPUs (Intel Xeon).", "Our DFT code, r²SCAN+SOC single point with density of states (32 atoms, 49 k-points, 392-point k-mesh for the density of states): 8.2 min on 16 vCPUs (Intel Xeon).", "Together these used 8.4 vCPU-hours."]}}